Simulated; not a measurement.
{"formula": "CrTiIrO6", "space_group": "P4_2nm", "property": "electric field gradients and quadrupole couplings", "method": {"name": "r²SCAN+U (U = 1 eV on Cr and 1.4 eV on Ti)", "program": "dft", "known_error": "These runs use the DFT code's usual PAW data, as the ground state did."}, "notes": ["The gradients are for atoms at rest. Vzz is the tensor's principal value of largest size. A coupling is the size of eQVzz/h, for the isotope's tabulated quadrupole moment Q (Stone, IAEA, INDC(NDS)-0833, 2021). A site's number counts its element's sites in the structure's order.", "Spin–orbit coupling is left out, which can move the gradients at and beside Ir. In our tests it moved some heavy elements' by next to nothing, and Bi's in Bi₂Se₃ by over half.", "The gradients are those of the magnetic state, whose order, uneven filling of the orbitals or slight distortion can give a site a gradient or an asymmetry that the structure's symmetry forbids. Where it makes a site's atoms differ, the largest is given. An NQR line leaves out the hyperfine field of that order, which would split it.", "The gradient at Ir depends on how its open d shell is filled, which spin–orbit coupling, left out here, can change. In our tests on four salts of Fe with nearly degenerate d orbitals, the splittings were mostly 1.6 to 3 times too large.", "The remaining notes are on the crystal's structure and ground state.", "The magnetic orders were compared without spin–orbit coupling, which is strong on Ir, and can change which is lowest.", "r²SCAN+U can choose the wrong magnetic order, or give one to a crystal that really has none."], "caution": "The crystal's structure or ground state is in some doubt; see the notes after the results.", "values": {"sites": {"Cr": {"Vzz_1e21_V_per_m2": 1.73, "asymmetry": 0.25, "isotope": "53Cr", "quadrupole_coupling_size_MHz": 6.26, "highest_NQR_line_MHz": 3.16}, "Ti": {"Vzz_1e21_V_per_m2": 2.3, "asymmetry": 0.21, "isotope": "49Ti", "quadrupole_coupling_size_MHz": 13.7, "highest_NQR_line_MHz": 2.93}, "Ir": {"Vzz_1e21_V_per_m2": 22.8, "asymmetry": 0.02, "Vzz_axis": "at right angles to c (towards a neighbouring O)", "isotope": "191Ir", "quadrupole_coupling_size_MHz": 451, "highest_NQR_line_MHz": 225}, "O1": {"Vzz_1e21_V_per_m2": 7.11, "asymmetry": 0.27, "isotope": "17O", "quadrupole_coupling_size_MHz": 4.4, "highest_NQR_line_MHz": 1.3}, "O2": {"Vzz_1e21_V_per_m2": 6.64, "asymmetry": 0.52, "isotope": "17O", "quadrupole_coupling_size_MHz": 4.11, "highest_NQR_line_MHz": 1.18}, "O3": {"Vzz_1e21_V_per_m2": 7.45, "asymmetry": 0.43, "isotope": "17O", "quadrupole_coupling_size_MHz": 4.61, "highest_NQR_line_MHz": 1.34}}}, "structure": {"cell": {"a": 4.54, "c": 9.039}, "sites": [["Cr", "2a", 0, 0, 0], ["Ti", "2a", 0, 0, 0.3332], ["Ir", "2a", 0, 0, 0.6645], ["O", "4c", 0.1975, 0.1975, 0.4954], ["O", "4c", 0.1937, 0.1937, 0.8331], ["O", "4c", 0.1981, 0.1981, 0.1653]], "relaxed_in": "r²SCAN+U (U = 1 eV on Cr and 1.4 eV on Ti)", "starting_structure": "a calculated one from the Alexandria database"}, "ground_state": {"method": "r²SCAN+U", "program": "dft", "energy_above_hull_meV_per_atom": 40, "magnetic_order": "ferrimagnetic"}, "notes_on_the_results": {"notes": ["Among the atoms of Ir, Vzz lies along 2 different directions.", "By Löwdin's projections in the DFT code, Ir's d orbitals hold 6.80 electrons, and dxy + dx²−y² − (dxz + dyz)/2 − dz² is +0.41, with z along the axis of Vzz. These counts move charge from anions to cations, so they compare only between sites with like neighbours, and to about 0.03 electron. A positive imbalance makes Vzz more positive, but uneven p orbitals, which aren't counted, often outweigh it.", "The gradient at Ir is less sure than the known error says.", "The remaining notes are on the crystal's structure and ground state.", "The electrons with a U may settle in several states, and this is the lowest that a search found in this cell.", "The crystal has moments on Ir, which has no U, and in our tests on such compounds so narrow a gap in r²SCAN+U was typically a seventh of HSE06's.", "We don't give the band gap with spin–orbit coupling, which is in doubt."]}, "run_times": {"this_property": ["r²SCAN+U single point with electric field gradients (18 atoms, 512 k-points, spin-polarised): 4.7 min on 4 vCPUs (Intel Xeon).", "r²SCAN+U single point (18 atoms, 512 k-points, spin-polarised): 48 s on 16 vCPUs (AMD EPYC).", "Together these used 31 vCPU-minutes."]}}